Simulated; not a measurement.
{"formula": "PbGeO3", "space_group": "Pm-3m", "property": "elastic stiffness", "method": {"name": "r²SCAN, from the stresses under strains of about 1% with the atoms relaxed, at 0 K", "program": "dft", "known_error": "In our tests of r²SCAN on semiconductors and insulators without moments, the bulk modulus was typically 6% from the measured one (167 crystals), and the shear modulus 4%, mostly too high (57). The strained cells have tetrahedra with Blöchl's correction."}, "notes": ["The constants are the independent ones, in Voigt's notation.", "The first three moduli are a polycrystal's, as Hill's means of Reuss's and Voigt's bounds, and they give the sound speeds and the Debye temperature. The hydrostatic bulk modulus is a single crystal's, in the limit of zero pressure. The minimum conductivity is Cahill's estimate of what vibrations alone would carry in the same solid fully disordered, at high temperature, and isn't the crystal's.", "An elastically stable crystal can still have unstable vibrations.", "The values leave out spin–orbit coupling.", "The remaining notes are on the crystal's structure and ground state.", "A real form can lie above another if it is made at high pressure or temperature. DFT can also misrank two forms, as r²SCAN puts rutile above anatase, and hcp Co above bcc."], "caution": "The crystal's structure or ground state is in some doubt; see the notes after the results.", "values": {"bulk_modulus_GPa": 193, "shear_modulus_GPa": 120, "young_modulus_GPa": 298, "poisson_ratio": 0.24, "elastically_stable": true, "elastic_constants_GPa": {"C11": 301, "C12": 139, "C44": 157}, "density_g_per_cm3": 9.61, "hydrostatic_bulk_modulus_GPa": 193, "bulk_modulus_bounds_GPa": [193, 193], "shear_modulus_bounds_GPa": [114, 126], "universal_anisotropy_index": 0.55, "bulk_over_shear_modulus": 1.61, "young_moduli_along_x_y_z_GPa": [212, 212, 212], "linear_compressibilities_along_x_y_z_per_TPa": [1.73, 1.73, 1.73], "longitudinal_sound_speed_km_per_s": 6.06, "transverse_sound_speed_km_per_s": 3.53, "mean_sound_speed_km_per_s": 3.92, "debye_temperature_K": 519, "minimum_lattice_thermal_conductivity_W_per_m_K": 1.4}, "measured": ["Measured: bulk modulus 196 GPa (powder, Birch-Murnaghan fit to diamond-anvil-cell P-V data).", "Measured on PbGeO3 (phase not stated): density 6.54 g/cm³ (single crystal)."], "structure": {"cell": {"a": 3.84}, "sites": [["Pb", "1a", 0, 0, 0], ["Ge", "1b", 0.5, 0.5, 0.5], ["O", "3c", 0, 0.5, 0.5]], "relaxed_in": "r²SCAN", "starting_structure": "a calculated one from the Materials Project"}, "ground_state": {"method": "r²SCAN", "program": "dft", "energy_above_hull_meV_per_atom": 177, "magnetic_order": "none"}, "notes_on_the_results": {"notes": ["The remaining notes are on the crystal's structure and ground state.", "The crystal lies 177 meV per atom above another structure of this formula, a measured one (COD 2209159) in space group R-3.", "In r²SCAN, a gap as narrow as this crystal's is often half the real one, or less."]}, "run_times": {"this_property": ["r²SCAN relaxation in a fixed cell for the elastic constants, 2 runs (5 atoms, 18×18×18 k-mesh, 1 step): 9 to 10 s each on 16 vCPUs (Intel Xeon)."]}}